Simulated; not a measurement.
{"formula": "Sc3Bi2As", "space_group": "Fddd", "property": "relaxed structure and formation energy", "method": {"name": "r²SCAN+rVV10", "program": "dft"}, "notes": ["A learned potential took the relaxation's first steps, and DFT finished it. No distortion of lower symmetry was looked for, except any that an order of spins or orbitals brings, so the crystal may be unstable against one.", "The values with spin–orbit coupling rest on a further run, with no atom moved. All the others leave it out.", "The hull is built from a list of measured and predicted phases of these elements, in the same method. Most of those were relaxed by a learned potential and then loosely by DFT, which in a few left the potential's cell as it was.", "In our tests the cohesive energies of 22 transition metals missed by 0.4 eV per atom on average, and a compound carries its elements' errors in proportion.", "Without spin–orbit coupling, which lowers free atoms of Tl, Pb, Bi and Po, the cohesive energy is too high.", "The states at the Fermi level are averaged over about 0.1 eV.", "A label such as Sc1 counts that element's sites, in the structure's order.", "The formation energy is relative to hcp Sc (ferromagnetic in r²SCAN+rVV10, unlike the real metal; the moments lower that metal by about 40 meV per Sc atom), rhombohedral Bi and grey As.", "Our list of phases has no other structure of this formula, so none was compared."], "values": {"formation_energy_eV_per_atom": -1.08, "energy_above_hull_meV_per_atom": 33, "cohesive_energy_eV_per_atom": 4.55, "band_gap_eV": 0.0, "states_at_fermi_level_per_eV_per_atom": 0.16, "unenhanced_sommerfeld_coefficient_mJ_per_K2_per_mol_of_atoms": 0.38, "density_g_per_cm3": 7.1, "volume_Å3_per_atom": 24.47, "magnetic_order": "none", "formation_energy_with_spin_orbit_eV_per_atom": -1.071, "band_gap_with_spin_orbit_eV": 0.0, "states_at_fermi_level_with_spin_orbit_per_eV_per_atom": 0.17, "dimensions_of_bonding": 3, "is_polar": false, "nearest_neighbours_Å": {"Sc–As": 2.77, "Sc–Bi": 2.91}, "neighbours": {"Sc1": "2 As at 2.77 Å and 4 Bi (2 at 2.91 and 2 at 3.00 Å)", "Sc2": "2 As at 2.77 and 2.80 Å and 4 Bi at 2.94 to 3.02 Å", "Bi1": "6 Sc (2 at 2.91, 2 at 2.96 and 2 at 3.00 Å) [octahedron, angles 84 to 96°]", "Bi2": "6 Sc (2 at 2.94, 2 at 3.00 and 2 at 3.02 Å) [octahedron, angles 84 to 98°]", "As": "6 Sc (4 at 2.77 and 2 at 2.80 Å) [AsSc₆ octahedron, angles 85 to 93°]"}, "shortest_distances_of_other_pairs_Å": {"Sc–Sc": 3.73, "Bi–Bi": 3.95}, "lowest_mixture_of_other_formulas": [{"formula": "ScBi", "space_group": "P6_3/mmc", "share_of_atoms": 0.667, "formation_energy_eV_per_atom": -0.864, "structure_is_from": "our own calculations"}, {"formula": "ScAs", "space_group": "Fm-3m", "share_of_atoms": 0.333, "formation_energy_eV_per_atom": -1.612, "structure_is_from": "the Materials Project"}], "energy_above_that_mixture_meV_per_atom": 33}, "structure": {"origin_choice": 2, "cell": {"a": 8.235, "b": 11.626, "c": 24.533}, "sites": [["Sc", "16e", 0.3515, 0.125, 0.125], ["Sc", "32h", 0.1146, 0.3655, 0.2126], ["Bi", "16g", 0.125, 0.125, 0.3773], ["Bi", "16g", 0.125, 0.125, 0.5445], ["As", "16g", 0.125, 0.125, 0.0415]], "relaxed_in": "r²SCAN+rVV10", "before_relaxation": {"source": "a calculated one from the Alexandria database", "space_group": "Fddd", "origin_choice": 2, "cell": {"a": 8.325, "b": 11.717, "c": 24.609}, "sites": [["Sc", "16e", 0.3489, 0.125, 0.125], ["Sc", "32h", 0.1137, 0.3648, 0.213], ["Bi", "16g", 0.125, 0.125, 0.3777], ["Bi", "16g", 0.125, 0.125, 0.5451], ["As", "16g", 0.125, 0.125, 0.0415]]}}, "notes_on_the_results": {"notes": ["No lower state came from starting with parallel spins."], "on_the_method": {"known_error": "On compounds with a large volume per atom in our tests, it missed measured formation enthalpies by 0.06 eV per atom and volumes by 1.7% on average. Its competing phases and elements may have used any of our builds. Put on one zero, their energies agreed within 0.13 meV per atom in nine of ten, but about one magnetic run in fifty ended in another state."}}, "run_times": {"relaxation_and_ground_state": ["The learned potential PET-MAD, first guess at the structure, which DFT may not use (24 atoms): 13 s on 4 vCPUs (AMD EPYC).", "r²SCAN+rVV10 single point, 5 runs (24 atoms): from 14 s (75 k-points, light settings) to 35 s (75 k-points, spin-polarised, light settings) on 16 vCPUs, summing to 1.9 min.", "r²SCAN+rVV10 relaxation (24 atoms, 96 k-points, 5 steps): 32 s on 16 vCPUs (Intel Xeon).", "r²SCAN+rVV10 single point with band energies (24 atoms, 96 k-points, bands at 77 k-points): 62 s on 16 vCPUs (Intel Xeon).", "r²SCAN+rVV10 single point with density of states (24 atoms, 32 k-points, 256-point k-mesh for the density of states): 34 s on 16 vCPUs (Intel Xeon).", "r²SCAN+rVV10+SOC single point with density of states (24 atoms, 32 k-points, 256-point k-mesh for the density of states): 99 s on 16 vCPUs (Intel Xeon).", "Together these used 91 vCPU-minutes."]}}